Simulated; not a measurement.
{"formula": "C20H12F4N2", "space_group": "P2_1/c", "property": "effective masses", "method": {"name": "r²SCAN+rVV10 without spin–orbit coupling or phonons, as the bare bands' conductivity masses, averaged over each edge's carriers at 300 K", "program": "The DFT code and BoltzTraP2 26.3.1"}, "notes": ["A carrier's mass is the harmonic mean over directions.", "The distance to the next band is the least at one k-point, among the states within 0.1 eV of the edge.", "Values are capped at 50 mₑ. A heavier mass is only rough, and the interpolation's noise can make it far too light.", "Coordinates of k are in the reciprocal axes of the conventional cell.", "The remaining notes are on the crystal's structure and ground state.", "In a crystal of molecules, the gap in r²SCAN+rVV10 was typically 35 to 45% narrower than by G₀W₀ in our tests."], "structure": {"cell": {"a": 16.734, "b": 3.69, "c": 11.876, "beta": 95.68}, "sites": [["C", "4e", 0.0232, 0.0231, 0.3904], ["C", "4e", 0.0512, 0.6502, 0.0873], ["C", "4e", 0.0751, 0.63, 0.9774], ["C", "4e", 0.1538, 0.732, 0.4582], ["C", "4e", 0.2617, 0.6492, 0.3564], ["C", "4e", 0.2845, 0.0219, 0.7595], ["C", "4e", 0.323, 0.7548, 0.9403], ["C", "4e", 0.3645, 0.093, 0.7481], ["C", "4e", 0.4029, 0.6741, 0.4274], ["C", "4e", 0.4247, 0.5031, 0.3307], ["H", "4e", 0.0427, 0.0427, 0.3063], ["H", "4e", 0.0922, 0.7356, 0.6547], ["H", "4e", 0.1888, 0.6159, 0.5324], ["H", "4e", 0.307, 0.606, 0.0132], ["H", "4e", 0.4489, 0.7579, 0.4928], ["H", "4e", 0.4866, 0.0558, 0.8185], ["N", "4e", 0.1818, 0.7562, 0.8614], ["F", "4e", 0.2288, 0.1273, 0.6768], ["F", "4e", 0.3828, 0.238, 0.1533]], "relaxed_in": "r²SCAN+rVV10", "starting_structure": "a measured one from the Crystallography Open Database"}, "values": {"electron_mass_mₑ": 6.4, "electron_masses_by_direction_mₑ": {"along b": 2.3, "along a": 34, "normal to the ab plane": "over 50"}, "electron_density_of_states_mass_mₑ": 7.3, "effective_density_of_conduction_states_at_300_K_per_cm3": 4.9e+20, "conduction_bottom_at": "zone-boundary point k = (0, 0.5, 0)", "distance_to_the_next_conduction_band_eV": 0.0, "hole_mass_mₑ": 7.1, "hole_masses_by_direction_mₑ": {"along b": 2.5, "at 19° from a": "over 50", "at 19° from the normal to the ab plane": "over 50"}, "hole_density_of_states_mass_mₑ": 7.1, "effective_density_of_valence_states_at_300_K_per_cm3": 4.8e+20, "valence_top_at": "zone-boundary point k = (0.5, 0, 0)", "distance_to_the_next_valence_band_eV": 0.0}, "ground_state": {"method": "r²SCAN+rVV10", "program": "dft", "energy_above_hull_meV_per_atom": 343, "magnetic_order": "none"}, "notes_on_the_results": {"notes": ["Electrons, whose edge lies at the zone-boundary point k = (0, 0.5, 0): 2.31 mₑ along b, 33.8 along a and 380 normal to the ab plane, with a harmonic mean of 6.44. Their density-of-states mass, with all bands and valleys, is 7.30 mₑ. Two bands meet at the edge, to within 5 meV.", "Holes, whose edge lies at the zone-boundary point k = (0.5, 0, 0): 2.49 mₑ along b, 61 at 19° from a and 270 at 19° from the normal to the ab plane, with a harmonic mean of 7.13. Their density-of-states mass, with all bands and valleys, is 7.12 mₑ. At the edge's own wavevector, the next band lies 0.02 eV lower. Among the states within 0.1 eV of the edge, that vertical distance falls to zero."], "on_the_method": {"known_error": "We have no test on crystals of molecules or on bands as narrow as its electrons' and holes', whose masses depend strongly on the functional, and whose real carriers often hop as small polarons."}}, "run_times": {"this_property": ["r²SCAN+rVV10 single point with band energies, 4 runs (76 atoms, 12 k-points): from 17 s (bands at 25 k-points) to 1.7 min (bands at 320 k-points) on 16 vCPUs, summing to 5.0 min.", "BoltzTraP2, band interpolation and Boltzmann transport (76 atoms, 6 bands, 115 irreducible k-points): 3 s on 4 vCPUs (AMD EPYC).", "Together these used 80 vCPU-minutes."]}}